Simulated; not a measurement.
{"formula": "SrS2", "space_group": "I4/mcm", "property": "point defect", "of": {"defect": "F on S's site"}, "method": {"name": "DD-RSH-CAM supercell at one k-point, with the atoms held where r²SCAN left them after a search in PBEsol, and corrected for its size", "program": "VASP 6.6.1, with our DFT code for the band gap and the permittivities, and pydefect 0.10.1 for the correction", "known_error": "Seventeen donors' levels were 0.19 eV from measured ones on average, but the six deeper than 0.1 eV were 0.4 off and the worst 1.7."}, "notes": ["Charges from +1 to −1 were calculated, in a supercell of 48 atoms whose images lie 11.6 Å apart. There, at one mean-value k-point, away from Γ, VASP relaxed ten defect structures with PBEsol, and then, with r²SCAN, the best at each charge that the defect held. A relaxation stops, often at its first step in the second functional, once it is predicted to gain under 4 meV more in the first or 8 meV in the second, and that gain is counted. One that runs out of steps may have up to 50 meV left. The size correction (after Kumagai and Oba) uses a static permittivity of 9.2 to 9.5 by axis.", "Only the nearest neighbours are listed, so longer bonds may be left out.", "The remaining notes are on the crystal's structure and ground state.", "The measured crystal that matches it was made under high pressure, and may be only metastable at normal pressure.", "The gap in r²SCAN is typically 20 to 30% too narrow, by our tests."], "caution": "The crystal's structure or ground state is in some doubt; see the notes after the results.", "values": {"host_band_gap_eV": 3.0, "stable_charges": [0, -1], "further_charges_may_be_stable": true, "transition_levels": [{"charges": "0/-1", "above_valence_band_eV": 0.52, "below_conduction_band_eV": 2.48}]}, "structure": {"cell": {"a": 6.128, "c": 7.683}, "sites": [["Sr", "4a", 0, 0, 0.25], ["S", "8h", 0.1218, 0.6218, 0]], "relaxed_in": "r²SCAN", "starting_structure": "a measured one from the Crystallography Open Database"}, "ground_state": {"method": "r²SCAN", "program": "our DFT code", "energy_above_hull_meV_per_atom": 22, "magnetic_order": "none"}, "notes_on_the_results": {"notes": ["VASP then ran DD-RSH-CAM on three of the defect's structures and on the perfect cell, with the atoms held. Those are the states that were stable in r²SCAN or might become so, and the hybrid hasn't tested any other charge. The valence-band top is the perfect cell's highest level, moved by r²SCAN's step from its k-point to the true top, and the gap of 3.0 eV is DD-RSH-CAM's by our DFT code. DD-RSH-CAM's share of exact exchange falls from 100% at short range to 20% at long range, which is the inverse of the crystal's electronic permittivity, and is half way between at 0.4 Å.", "As the Fermi level rises through the gap, the defect's charge goes from 0 to −1. (0/−1) lies 0.52 eV above the valence-band top and 2.48 eV below the conduction-band bottom. No positive state was found to be stable in the gap (but no starting structure put a second hole into the first one's distortion).", "Counting from the valence-band top, the study from r²SCAN's energies, in HSE06's gap of 2.4 eV, has (0/−1) at 0.31 eV. That puts (0/−1) 2.04 eV below HSE06's conduction-band bottom. That study's energy at a charge of 0 isn't plain r²SCAN's, whose self-interaction tends to spread a carrier. The trapped hole's energy is taken from its orbital, as calculated in the same structure without that carrier.", "At a charge of 0, with one unpaired electron and 74% of the atoms' spin on one S, it has 2 Sr at 2.39 Å, where S had 1 S at 2.11 Å (of which 1 S is now 2.97 Å away), and lies 0.9 Å off the site. At a charge of −1, it has 2 Sr at 2.30 Å, where S had 1 S at 2.11 Å (of which 1 S is now 3.02 Å away), and lies 1.2 Å off the site.", "With self-interaction taken out, the study in r²SCAN traps a hole 0.31 eV from the valence-band top, at a charge of 0. Methods can differ by half an eV or more on such a carrier, even on one structure.", "The remaining notes are on the crystal's structure and ground state.", "Only estimates put some other structures of this formula higher, so one may still be lower. They rest partly on a stored DFT result in ABINIT's r²SCAN, shifted by a fit to the scale of our DFT code's r²SCAN, and partly on a structure that a learned potential relaxed, and DFT didn't."]}, "run_times": {"this_property": ["Our DFT code, r²SCAN DFPT permittivity and Born charges with their ground state (6 atoms, 5×5×5 k-mesh, further k-points of its own for the field's response): 20 s on 4 vCPUs (AMD EPYC).", "Our DFT code, RPA@r²SCAN dielectric matrix at one q-point with its ground state (6 atoms, 4 k-points, 1,295 empty bands, 150 eV screening cutoff): 75 s on 16 vCPUs (Intel Xeon).", "Our DFT code, DD-RSH-CAM single point (6 atoms, 75 k-points): 15 s on 16 vCPUs (Intel Xeon).", "Our DFT code, DD-RSH-CAM's screened stand-in single point with band energies (6 atoms, 75 k-points, bands at 4 k-points): 19 s on 16 vCPUs (Intel Xeon).", "Our DFT code, r²SCAN single point (6 atoms, 75 k-points): 6 s on 4 vCPUs (Intel Xeon Platinum 8259CL).", "Our DFT code, HSE06 single point with band energies (6 atoms, 75 k-points, bands at 4 k-points): 20 s on 16 vCPUs (Intel Xeon).", "Our DFT code, r²SCAN single point with band energies (6 atoms, 5×5×5 k-mesh, bands at 4 k-points): 7 s on 4 vCPUs (Intel Xeon).", "Our DFT code, r²SCAN DFPT Γ-point phonons, permittivity and Born charges with their ground state (6 atoms, 5×5×5 k-mesh, further k-points of its own for the field's response): 10 s on 16 vCPUs (AMD EPYC).", "pydefect, finite-size charge corrections, 20 runs: 1 to 4 s each on 4 vCPUs, summing to 51 s.", "Its runs, timed or not, include those on the perfect crystal, and the semilocal search for the defect's structures."]}}